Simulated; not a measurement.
{"series": "F on the dangling bonds in a stack of Al₂SiO₅ on GaN(0001)", "what_changes": "the site", "about": "These values are gathered from the members' own records, and the series may have further members that aren't given here. A pair of members is compared in the methods that have both. The methods disagree on it if two put it in opposite orders, each by more than any stated margin, and it's otherwise too close to tell if one is within that margin. Signs are counted likewise. A percentage is null where the mean size is within the margin. Agreement between methods doesn't show that they're right.", "quantities": [{"quantity": "the binding energy against the free atoms or radicals, in eV, with the Fermi level at mid-gap in GaN", "methods_and_checks": ["Plane-wave PAW DFT, with waves that fade out about a cutoff of 510 eV and end at 561, the one k-point (¼, ¼, ¼) and 0.01 eV of Gaussian smearing. The meta-GGA r²SCAN and the screened hybrid HSE06 each relaxed all the atoms, at a fixed lattice. The learned potential PET-MAD proposed the forms. Each defect is in its lowest held charge, and a group such as OH is whole unless a note says otherwise. A layer's band edges are calculated apart, in the same functional on a k-mesh, and lined up by the potential at its inner atoms. They are the bulk material's, and lack a thin layer's confinement, though a monolayer's are those of the lone sheet. A crystal's have r²SCAN's shift from spin–orbit coupling, which nothing else has, and a glass's lie in the tails of its bands. Against 10 measured activation energies of H₂'s reaction with dangling bonds and of the H's loss, with zero-point terms, HSE06 was 0.35 eV off on average (16% of their size). That missed our marks, but beat predicting no change between like cases. The others' mean misses were: HISS 0.36 eV (17%), r²SCAN 0.39 eV (18%). At the Si and Ge of a channel, its barriers counted from H₂ in the gas were on average 0.33 eV too low (21%), and its energies to free an H atom 0.48 eV too high (18%). Some of the measured barriers count from H₂ dissolved in the oxide, which could move that first error by 0.1 eV (6%) either way. Those are all in Si, SiGe, SiC or SiO₂, and no other material's, passivant's or step's energy was checked. r²SCAN's anharmonic X–H stretches were on average 2.6% from 12 measured ones, some of them on free surfaces. That failed our check, as it did no better between like cases than predicting no change. Against 10 measured levels of dangling bonds at Si and SiC under SiO₂, HSE06 was 0.58 eV off on average (28% of the gap). That failed our check, as it did no better between like cases than predicting no change. On Si its +1/0 levels were on average 0.31 eV too low (28%), and its 0/−1 levels 0.13 eV too high (12%). On SiC those of a C adatom over a second-layer C, which may not be the measured centre, were 2.01 eV too high (62%). On the hollow site, which was tried afterwards, its +1/0 level was 0.43 eV too low (13%), and its 0/−1 level 0.92 eV too high (28%). Against 46 measured levels of main-group defects in bulk crystals, placed in the middle of such stacks' channels, HSE06 gave a value for 43, and was 0.13 eV off on average (7% of the gap). That missed our marks, but beat predicting no change between like cases. Against 24 measured levels of transition metals placed likewise, HSE06 was 0.18 eV off on average (13% of the gap). That passed our check. Against 9 measured levels in insulators, which are less surely assigned, HSE06 gave a value for 7, and was 0.54 eV off on average (8% of the insulator's calculated gap), mostly too low. That missed our marks, but beat predicting no change between like cases. Against 36 measured valence offsets at insulators, HSE06 was 0.73 eV off on average (36% of their size), mostly too low. That missed our marks, but beat predicting no change between like cases. HSE06's isotropic hyperfine couplings were a median of 22% from 9 measured ones. That missed our marks, but beat predicting no change between like cases."], "members": [{"member": "a dangling bond on Ga, backed by three N, at H165, 0.8 Å into the GaN from interface 1, the Ga face, (0001), of GaN under Al₂SiO₅", "note": "At mid-gap HSE06 has the charge +1 when bare, and 0 with the passivant. The stack was built round an H atom at this site, so a larger passivant may have less room than one that was there as the insulator grew. In HSE06 the passivant isn't only a cap, as it also bonds to other atoms: in charge 0, Al170. Such a charge's energies aren't those of one bond.", "HSE06": 4.03, "HISS": 4.15, "r²SCAN": 4.5}, {"member": "a dangling bond on N, backed by three Ga, at H166, 1.2 Å into the GaN from interface 2, the N face, (000-1), of GaN under Al₂SiO₅", "note": "At mid-gap HSE06 has the charge −1 when bare, and −1 with the passivant. The stack was built round an H atom at this site, so a larger passivant may have less room than one that was there as the insulator grew. In HSE06's charge −1 the passivant has left the defect's own atoms, and bonds to Al229. In HSE06's charge −2 the passivant has left the defect's own atoms, and bonds to Al229. With the passivant: In HSE06's charge −1 and −2 every held start rebonded, so that the defect left the site at which it was made, or spread into the glass. A level to a charge that stayed includes that rearrangement, which needn't be undone when the carrier returns.", "HSE06": 3.69, "HISS": 3.86, "r²SCAN": 4.05}, {"member": "a dangling bond on N, backed by three Ga, at H167, 1.2 Å into the GaN from interface 2, the N face, (000-1), of GaN under Al₂SiO₅", "note": "At mid-gap HSE06 has the charge 0 when bare, and −1 with the passivant. The stack was built round an H atom at this site, so a larger passivant may have less room than one that was there as the insulator grew. In HSE06's charge −1 the passivant has left the defect's own atoms, and bonds to Al177. In HSE06's charge −2 the passivant has left the defect's own atoms, and bonds to Al177. With the passivant: In HSE06's charge −1 and −2 every held start rebonded, so that the defect left the site at which it was made, or spread into the glass. A level to a charge that stayed includes that rearrangement, which needn't be undone when the carrier returns. ", "HSE06": 3.35, "HISS": 3.49, "r²SCAN": 3.77}], "agreement": {"margin": 0.05, "all methods": {"on_each_member's_sign": {"agree": 3, "disagree": 0}, "on_each_pair's_order": {"agree": 3, "disagree": 0}}, "HISS against HSE06": {"on_each_member's_sign": {"agree": 3, "disagree": 0}, "on_each_pair's_order": {"agree": 3, "disagree": 0}, "mean_difference": 0.143, "mean_absolute_difference_as_percent_of_the_mean_size": 3.9, "mean_absolute_difference_in_changes_between_members_as_percent_of_their_mean_size": 7.4}, "r²SCAN against HSE06": {"on_each_member's_sign": {"agree": 3, "disagree": 0}, "on_each_pair's_order": {"agree": 3, "disagree": 0}, "mean_difference": 0.417, "mean_absolute_difference_as_percent_of_the_mean_size": 11.3, "mean_absolute_difference_in_changes_between_members_as_percent_of_their_mean_size": 16.2}}}, {"quantity": "the energy that passivation takes up, in eV, with atoms exchanged with their elements and the Fermi level at mid-gap in GaN", "methods_and_checks": ["Plane-wave PAW DFT, with waves that fade out about a cutoff of 510 eV and end at 561, the one k-point (¼, ¼, ¼) and 0.01 eV of Gaussian smearing. The meta-GGA r²SCAN and the screened hybrid HSE06 each relaxed all the atoms, at a fixed lattice. The learned potential PET-MAD proposed the forms. Each defect is in its lowest held charge, and a group such as OH is whole unless a note says otherwise. A layer's band edges are calculated apart, in the same functional on a k-mesh, and lined up by the potential at its inner atoms. They are the bulk material's, and lack a thin layer's confinement, though a monolayer's are those of the lone sheet. A crystal's have r²SCAN's shift from spin–orbit coupling, which nothing else has, and a glass's lie in the tails of its bands. Against 10 measured activation energies of H₂'s reaction with dangling bonds and of the H's loss, with zero-point terms, HSE06 was 0.35 eV off on average (16% of their size). That missed our marks, but beat predicting no change between like cases. The others' mean misses were: HISS 0.36 eV (17%), r²SCAN 0.39 eV (18%). At the Si and Ge of a channel, its barriers counted from H₂ in the gas were on average 0.33 eV too low (21%), and its energies to free an H atom 0.48 eV too high (18%). Some of the measured barriers count from H₂ dissolved in the oxide, which could move that first error by 0.1 eV (6%) either way. Those are all in Si, SiGe, SiC or SiO₂, and no other material's, passivant's or step's energy was checked. r²SCAN's anharmonic X–H stretches were on average 2.6% from 12 measured ones, some of them on free surfaces. That failed our check, as it did no better between like cases than predicting no change. Against 10 measured levels of dangling bonds at Si and SiC under SiO₂, HSE06 was 0.58 eV off on average (28% of the gap). That failed our check, as it did no better between like cases than predicting no change. On Si its +1/0 levels were on average 0.31 eV too low (28%), and its 0/−1 levels 0.13 eV too high (12%). On SiC those of a C adatom over a second-layer C, which may not be the measured centre, were 2.01 eV too high (62%). On the hollow site, which was tried afterwards, its +1/0 level was 0.43 eV too low (13%), and its 0/−1 level 0.92 eV too high (28%). Against 46 measured levels of main-group defects in bulk crystals, placed in the middle of such stacks' channels, HSE06 gave a value for 43, and was 0.13 eV off on average (7% of the gap). That missed our marks, but beat predicting no change between like cases. Against 24 measured levels of transition metals placed likewise, HSE06 was 0.18 eV off on average (13% of the gap). That passed our check. Against 9 measured levels in insulators, which are less surely assigned, HSE06 gave a value for 7, and was 0.54 eV off on average (8% of the insulator's calculated gap), mostly too low. That missed our marks, but beat predicting no change between like cases. Against 36 measured valence offsets at insulators, HSE06 was 0.73 eV off on average (36% of their size), mostly too low. That missed our marks, but beat predicting no change between like cases. HSE06's isotropic hyperfine couplings were a median of 22% from 9 measured ones. That missed our marks, but beat predicting no change between like cases."], "members": [{"member": "a dangling bond on Ga, backed by three N, at H165, 0.8 Å into the GaN from interface 1, the Ga face, (0001), of GaN under Al₂SiO₅", "note": "At mid-gap HSE06 has the charge +1 when bare, and 0 with the passivant. The stack was built round an H atom at this site, so a larger passivant may have less room than one that was there as the insulator grew. In HSE06 the passivant isn't only a cap, as it also bonds to other atoms: in charge 0, Al170. Such a charge's energies aren't those of one bond.", "HSE06": -3.25, "HISS": -3.5, "r²SCAN": -3.65}, {"member": "a dangling bond on N, backed by three Ga, at H166, 1.2 Å into the GaN from interface 2, the N face, (000-1), of GaN under Al₂SiO₅", "note": "At mid-gap HSE06 has the charge −1 when bare, and −1 with the passivant. The stack was built round an H atom at this site, so a larger passivant may have less room than one that was there as the insulator grew. In HSE06's charge −1 the passivant has left the defect's own atoms, and bonds to Al229. In HSE06's charge −2 the passivant has left the defect's own atoms, and bonds to Al229. With the passivant: In HSE06's charge −1 and −2 every held start rebonded, so that the defect left the site at which it was made, or spread into the glass. A level to a charge that stayed includes that rearrangement, which needn't be undone when the carrier returns.", "HSE06": -2.92, "HISS": -3.22, "r²SCAN": -3.19}, {"member": "a dangling bond on N, backed by three Ga, at H167, 1.2 Å into the GaN from interface 2, the N face, (000-1), of GaN under Al₂SiO₅", "note": "At mid-gap HSE06 has the charge 0 when bare, and −1 with the passivant. The stack was built round an H atom at this site, so a larger passivant may have less room than one that was there as the insulator grew. In HSE06's charge −1 the passivant has left the defect's own atoms, and bonds to Al177. In HSE06's charge −2 the passivant has left the defect's own atoms, and bonds to Al177. With the passivant: In HSE06's charge −1 and −2 every held start rebonded, so that the defect left the site at which it was made, or spread into the glass. A level to a charge that stayed includes that rearrangement, which needn't be undone when the carrier returns. ", "HSE06": -2.57, "HISS": -2.84, "r²SCAN": -2.92}], "agreement": {"margin": 0.05, "all methods": {"on_each_member's_sign": {"agree": 3, "disagree": 0}, "on_each_pair's_order": {"agree": 3, "disagree": 0}}, "HISS against HSE06": {"on_each_member's_sign": {"agree": 3, "disagree": 0}, "on_each_pair's_order": {"agree": 3, "disagree": 0}, "mean_difference": -0.273, "mean_absolute_difference_as_percent_of_the_mean_size": 9.4, "mean_absolute_difference_in_changes_between_members_as_percent_of_their_mean_size": 7.4}, "r²SCAN against HSE06": {"on_each_member's_sign": {"agree": 3, "disagree": 0}, "on_each_pair's_order": {"agree": 3, "disagree": 0}, "mean_difference": -0.34, "mean_absolute_difference_as_percent_of_the_mean_size": 11.7, "mean_absolute_difference_in_changes_between_members_as_percent_of_their_mean_size": 19.1}}}, {"quantity": "the level 0/−1 with the passivant, in eV over the valence edge of GaN", "methods_and_checks": ["Plane-wave PAW DFT, with waves that fade out about a cutoff of 510 eV and end at 561, the one k-point (¼, ¼, ¼) and 0.01 eV of Gaussian smearing. The meta-GGA r²SCAN and the screened hybrid HSE06 each relaxed all the atoms, at a fixed lattice. The learned potential PET-MAD proposed the forms. Each defect is in its lowest held charge, and a group such as OH is whole unless a note says otherwise. A layer's band edges are calculated apart, in the same functional on a k-mesh, and lined up by the potential at its inner atoms. They are the bulk material's, and lack a thin layer's confinement, though a monolayer's are those of the lone sheet. A crystal's have r²SCAN's shift from spin–orbit coupling, which nothing else has, and a glass's lie in the tails of its bands. Against 10 measured activation energies of H₂'s reaction with dangling bonds and of the H's loss, with zero-point terms, HSE06 was 0.35 eV off on average (16% of their size). That missed our marks, but beat predicting no change between like cases. The others' mean misses were: HISS 0.36 eV (17%), r²SCAN 0.39 eV (18%). At the Si and Ge of a channel, its barriers counted from H₂ in the gas were on average 0.33 eV too low (21%), and its energies to free an H atom 0.48 eV too high (18%). Some of the measured barriers count from H₂ dissolved in the oxide, which could move that first error by 0.1 eV (6%) either way. Those are all in Si, SiGe, SiC or SiO₂, and no other material's, passivant's or step's energy was checked. r²SCAN's anharmonic X–H stretches were on average 2.6% from 12 measured ones, some of them on free surfaces. That failed our check, as it did no better between like cases than predicting no change. Against 10 measured levels of dangling bonds at Si and SiC under SiO₂, HSE06 was 0.58 eV off on average (28% of the gap). That failed our check, as it did no better between like cases than predicting no change. On Si its +1/0 levels were on average 0.31 eV too low (28%), and its 0/−1 levels 0.13 eV too high (12%). On SiC those of a C adatom over a second-layer C, which may not be the measured centre, were 2.01 eV too high (62%). On the hollow site, which was tried afterwards, its +1/0 level was 0.43 eV too low (13%), and its 0/−1 level 0.92 eV too high (28%). Against 46 measured levels of main-group defects in bulk crystals, placed in the middle of such stacks' channels, HSE06 gave a value for 43, and was 0.13 eV off on average (7% of the gap). That missed our marks, but beat predicting no change between like cases. Against 24 measured levels of transition metals placed likewise, HSE06 was 0.18 eV off on average (13% of the gap). That passed our check. Against 9 measured levels in insulators, which are less surely assigned, HSE06 gave a value for 7, and was 0.54 eV off on average (8% of the insulator's calculated gap), mostly too low. That missed our marks, but beat predicting no change between like cases. Against 36 measured valence offsets at insulators, HSE06 was 0.73 eV off on average (36% of their size), mostly too low. That missed our marks, but beat predicting no change between like cases. HSE06's isotropic hyperfine couplings were a median of 22% from 9 measured ones. That missed our marks, but beat predicting no change between like cases."], "members": [{"member": "a dangling bond on N, backed by three Ga, at H166, 1.2 Å into the GaN from interface 2, the N face, (000-1), of GaN under Al₂SiO₅", "note": "The stack was built round an H atom at this site, so a larger passivant may have less room than one that was there as the insulator grew. In HSE06's charge −1 the passivant has left the defect's own atoms, and bonds to Al229. In HSE06's charge −2 the passivant has left the defect's own atoms, and bonds to Al229. With the passivant: In HSE06's charge −1 and −2 every held start rebonded, so that the defect left the site at which it was made, or spread into the glass. A level to a charge that stayed includes that rearrangement, which needn't be undone when the carrier returns.", "HSE06": 0.3, "HISS": 0.49, "TASK": -0.67, "r²SCAN": -0.47}, {"member": "a dangling bond on N, backed by three Ga, at H167, 1.2 Å into the GaN from interface 2, the N face, (000-1), of GaN under Al₂SiO₅", "note": "The stack was built round an H atom at this site, so a larger passivant may have less room than one that was there as the insulator grew. In HSE06's charge −1 the passivant has left the defect's own atoms, and bonds to Al177. In HSE06's charge −2 the passivant has left the defect's own atoms, and bonds to Al177. With the passivant: In HSE06's charge −1 and −2 every held start rebonded, so that the defect left the site at which it was made, or spread into the glass. A level to a charge that stayed includes that rearrangement, which needn't be undone when the carrier returns. ", "HSE06": 0.78, "HISS": 0.98, "TASK": -0.23, "r²SCAN": -0.05}], "agreement": {"margin": 0.05, "HISS against HSE06": {"on_each_member's_sign": {"agree": 2, "disagree": 0}, "on_each_pair's_order": {"agree": 1, "disagree": 0}, "mean_difference": 0.195, "mean_absolute_difference_as_percent_of_the_mean_size": 36.1, "mean_absolute_difference_in_changes_between_members_as_percent_of_their_mean_size": 2.1}, "TASK against HSE06": {"on_each_member's_sign": {"agree": 0, "disagree": 2}, "on_each_pair's_order": {"agree": 1, "disagree": 0}, "mean_difference": -0.99, "mean_absolute_difference_as_percent_of_the_mean_size": 183.3, "mean_absolute_difference_in_changes_between_members_as_percent_of_their_mean_size": 8.3}, "r²SCAN against HSE06": {"on_each_member's_sign": {"agree": 0, "disagree": 1, "too_close_to_tell": 1}, "on_each_pair's_order": {"agree": 1, "disagree": 0}, "mean_difference": -0.8, "mean_absolute_difference_as_percent_of_the_mean_size": 148.1, "mean_absolute_difference_in_changes_between_members_as_percent_of_their_mean_size": 12.5}}}, {"quantity": "the level −1/−2 with the passivant, in eV over the valence edge of GaN", "methods_and_checks": ["Plane-wave PAW DFT, with waves that fade out about a cutoff of 510 eV and end at 561, the one k-point (¼, ¼, ¼) and 0.01 eV of Gaussian smearing. The meta-GGA r²SCAN and the screened hybrid HSE06 each relaxed all the atoms, at a fixed lattice. The learned potential PET-MAD proposed the forms. Each defect is in its lowest held charge, and a group such as OH is whole unless a note says otherwise. A layer's band edges are calculated apart, in the same functional on a k-mesh, and lined up by the potential at its inner atoms. They are the bulk material's, and lack a thin layer's confinement, though a monolayer's are those of the lone sheet. A crystal's have r²SCAN's shift from spin–orbit coupling, which nothing else has, and a glass's lie in the tails of its bands. Against 10 measured activation energies of H₂'s reaction with dangling bonds and of the H's loss, with zero-point terms, HSE06 was 0.35 eV off on average (16% of their size). That missed our marks, but beat predicting no change between like cases. The others' mean misses were: HISS 0.36 eV (17%), r²SCAN 0.39 eV (18%). At the Si and Ge of a channel, its barriers counted from H₂ in the gas were on average 0.33 eV too low (21%), and its energies to free an H atom 0.48 eV too high (18%). Some of the measured barriers count from H₂ dissolved in the oxide, which could move that first error by 0.1 eV (6%) either way. Those are all in Si, SiGe, SiC or SiO₂, and no other material's, passivant's or step's energy was checked. r²SCAN's anharmonic X–H stretches were on average 2.6% from 12 measured ones, some of them on free surfaces. That failed our check, as it did no better between like cases than predicting no change. Against 10 measured levels of dangling bonds at Si and SiC under SiO₂, HSE06 was 0.58 eV off on average (28% of the gap). That failed our check, as it did no better between like cases than predicting no change. On Si its +1/0 levels were on average 0.31 eV too low (28%), and its 0/−1 levels 0.13 eV too high (12%). On SiC those of a C adatom over a second-layer C, which may not be the measured centre, were 2.01 eV too high (62%). On the hollow site, which was tried afterwards, its +1/0 level was 0.43 eV too low (13%), and its 0/−1 level 0.92 eV too high (28%). Against 46 measured levels of main-group defects in bulk crystals, placed in the middle of such stacks' channels, HSE06 gave a value for 43, and was 0.13 eV off on average (7% of the gap). That missed our marks, but beat predicting no change between like cases. Against 24 measured levels of transition metals placed likewise, HSE06 was 0.18 eV off on average (13% of the gap). That passed our check. Against 9 measured levels in insulators, which are less surely assigned, HSE06 gave a value for 7, and was 0.54 eV off on average (8% of the insulator's calculated gap), mostly too low. That missed our marks, but beat predicting no change between like cases. Against 36 measured valence offsets at insulators, HSE06 was 0.73 eV off on average (36% of their size), mostly too low. That missed our marks, but beat predicting no change between like cases. HSE06's isotropic hyperfine couplings were a median of 22% from 9 measured ones. That missed our marks, but beat predicting no change between like cases."], "members": [{"member": "a dangling bond on N, backed by three Ga, at H166, 1.2 Å into the GaN from interface 2, the N face, (000-1), of GaN under Al₂SiO₅", "note": "The stack was built round an H atom at this site, so a larger passivant may have less room than one that was there as the insulator grew. In HSE06's charge −1 the passivant has left the defect's own atoms, and bonds to Al229. In HSE06's charge −2 the passivant has left the defect's own atoms, and bonds to Al229. With the passivant: In HSE06's charge −1 and −2 every held start rebonded, so that the defect left the site at which it was made, or spread into the glass. A level to a charge that stayed includes that rearrangement, which needn't be undone when the carrier returns.", "HSE06": 1.88, "HISS": 2.37, "TASK": 1.26, "r²SCAN": 1.35}, {"member": "a dangling bond on N, backed by three Ga, at H167, 1.2 Å into the GaN from interface 2, the N face, (000-1), of GaN under Al₂SiO₅", "note": "The stack was built round an H atom at this site, so a larger passivant may have less room than one that was there as the insulator grew. In HSE06's charge −1 the passivant has left the defect's own atoms, and bonds to Al177. In HSE06's charge −2 the passivant has left the defect's own atoms, and bonds to Al177. With the passivant: In HSE06's charge −1 and −2 every held start rebonded, so that the defect left the site at which it was made, or spread into the glass. A level to a charge that stayed includes that rearrangement, which needn't be undone when the carrier returns. ", "HSE06": 2.16, "HISS": 2.63, "TASK": 1.66, "r²SCAN": 1.65}], "agreement": {"margin": 0.05, "HISS against HSE06": {"on_each_member's_sign": {"agree": 2, "disagree": 0}, "on_each_pair's_order": {"agree": 1, "disagree": 0}, "mean_difference": 0.48, "mean_absolute_difference_as_percent_of_the_mean_size": 23.8, "mean_absolute_difference_in_changes_between_members_as_percent_of_their_mean_size": 7.1}, "TASK against HSE06": {"on_each_member's_sign": {"agree": 2, "disagree": 0}, "on_each_pair's_order": {"agree": 1, "disagree": 0}, "mean_difference": -0.56, "mean_absolute_difference_as_percent_of_the_mean_size": 27.7, "mean_absolute_difference_in_changes_between_members_as_percent_of_their_mean_size": 42.9}, "r²SCAN against HSE06": {"on_each_member's_sign": {"agree": 2, "disagree": 0}, "on_each_pair's_order": {"agree": 1, "disagree": 0}, "mean_difference": -0.52, "mean_absolute_difference_as_percent_of_the_mean_size": 25.7, "mean_absolute_difference_in_changes_between_members_as_percent_of_their_mean_size": 7.1}}}]}